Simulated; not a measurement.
{"formula": "MgCd4S5", "space_group": "I-4", "property": "point defect", "of": {"defect": "interstitial Cd"}, "method": {"name": "r²SCAN+rVV10 supercell at one k-point, searched from several starting structures in PBEsol, corrected for its size, and set against HSE06's band edges", "program": "VASP 6.6.1, with our DFT code for the band edges and the permittivity, and pydefect 0.10.1 for the correction"}, "notes": ["Charges from +2 to 0 were calculated, in a supercell of 50 atoms whose images lie 10.9 Å apart. There, at one mean-value k-point, away from Γ, VASP relaxed 17 defect structures with PBEsol, and then, with r²SCAN+rVV10, the best at each charge that the defect held. A relaxation stops, often at its first step in the second functional, once it is predicted to gain under 4 meV more in the first or 8 meV in the second, and that gain is counted. One that runs out of steps may have up to 50 meV left. The size correction (after Kumagai and Oba) uses a static permittivity of 8.2.", "Only its likeliest places were calculated, so a lower one may have been missed. Only the nearest neighbours are listed, so longer bonds may be left out. HSE06 often makes so wide a gap too narrow, by a few tenths of an eV or, in the widest, by over 2 eV, so levels may lie further from one edge or both than is given, and one just inside the true gap may be missed. The edges' error also passes into the formation energies of charged states, and of those with a shallow or localised carrier.", "The remaining notes are on the crystal's structure and ground state.", "The gap in r²SCAN+rVV10 is typically 20 to 30% too narrow, by our tests."], "values": {"host_band_gap_eV": 2.58, "stable_charges": [2, 1, 0], "further_charges_may_be_stable": true, "transition_levels": [{"charges": "+2/+1", "above_valence_band_eV": 2.42, "below_conduction_band_eV": 0.16, "kind": "shallow donor"}, {"charges": "+1/0", "above_valence_band_eV": 2.51, "below_conduction_band_eV": 0.08}], "formation_energy_with_fermi_level_at_valence_band_top_eV": {"+2": -1.94, "+1": 0.49, "0": 3.0}, "formation_energy_with_fermi_level_in_mid_gap_eV": 0.65, "growth_for_these_energies": {"favours_the_defect": "most", "chemical_potentials_from_elements_at_0_K_eV": {"Cd": 0.0}, "in_equilibrium_with": ["the phases into which the crystal would decompose, in its place", "elemental Cd"]}, "opposite_growth": {"chemical_potentials_from_elements_at_0_K_eV": {"Cd": -1.56}, "in_equilibrium_with": ["the phases into which the crystal would decompose, in its place", "solid CdS from the Materials Project", "solid MgS from the Materials Project", "solid MgS₂ (structure by analogy)"], "adds_to_formation_energy_eV": 1.56}}, "structure": {"cell": {"a": 9.181, "c": 5.81}, "sites": [["Mg", "2a", 0, 0, 0], ["Cd", "8g", 0.1005, 0.2981, 0.5008], ["S", "2c", 0, 0.5, 0.25], ["S", "8g", 0.0966, 0.8053, 0.7585]], "relaxed_in": "r²SCAN+rVV10", "starting_structure": "a calculated one, made by putting other elements into a structure from the Materials Project or the Crystallography Open Database and relaxing it with the learned potential PET-OMat"}, "ground_state": {"method": "r²SCAN+rVV10", "program": "our DFT code", "energy_above_hull_meV_per_atom": 14, "magnetic_order": "none"}, "notes_on_the_results": {"notes": ["Aligned by the mean electrostatic potential, HSE06's valence-band top lies 0.38 eV below r²SCAN+rVV10's, and its conduction-band bottom 0.23 eV above r²SCAN+rVV10's, whose gap is 1.97 eV with the supercell's settings. Unless it is said below, a deep level stays put while those edges move, so its depth changes by that edge's shift.", "The level (+2/+1) is shallow: no deeper state of its electron was found by a search that began in PBEsol, and a hydrogen-like model with a calculated band mass of 0.2 free-electron masses binds it by roughly 0.16 eV.", "At a charge of +2, it has 4 S at 2.48 to 2.65 Å, and one Mg atom has moved 2.8 Å away from it. At a charge of 0, it has 4 Cd at 2.76 Å and 6 S at 2.91 to 3.06 Å.", "These energies put the crystal 14 meV per atom above its competing phases of other formulas, which is within the functional's error, so it is taken as level with them, which narrows the chemical potentials' range or fixes them.", "No run was made at a negative charge, since the search stops where PBEsol shows no level of the defect's own for more electrons, so such a state isn't ruled out. At charges of +2 and 0, eight of the structures began with this Cd exchanged with a nearby Mg, or in a further void, between cations. Low-lying results were relaxed at neighbouring charges too. The promising ones were relaxed with r²SCAN+rVV10 too, and were to count only where they lay over 0.05 eV below the best other structure. In VASP's runs with r²SCAN+rVV10, those led to a lower structure than the rest of the search did, by 0.42 eV at +2. At +2 this Cd has taken the place of one Mg, and lies 0.28 Å from that site. So the defect is there really Cd on Mg's site, with an interstitial Mg 3.12 Å away. At +2 that Mg has 4 S at 2.41 Å. No barrier between the forms was calculated, so a higher one may persist, with other levels. With a shallow or a trapped carrier, the defect keeps the form that it has at the charge which binds that carrier. Not every stable charge has that form, and a level between two forms holds only in equilibrium, since the atoms have to change places. The distortions that might trap a carrier at +2 were sought only on the Cd and the atoms nearest it, which needn't include the displaced Mg. Once this Cd has the site of one Mg, and that atom lies about 4.5 Å away or more, the two are taken as separate defects, and aren't counted here. Those may together cost less.", "Where this defect's charge is +2, an atom has left its site, or a carrier lies some way off, so the defect has no clear centre. The size correction's point charge is then put at whichever of several places, among the defect's parts, makes the correction largest. One point charge describes so extended a defect only roughly, so that energy and its levels are less sure.", "With the Fermi level less than 0.97 eV above the valence-band top its energy is below zero, so it would form until it had pushed the Fermi level back."], "on_the_method": {"known_error": "This sort of defect wasn't checked systematically, but donors' levels deeper than 0.1 eV were 0.4 eV from measured ones on average, and anion vacancies' 0.6 eV; formation energies were 0.5 eV off for Schottky and Frenkel pairs, nearly all in halides, and a like calculation of neutral oxygen vacancies was 0.8 eV off."}}, "run_times": {"this_property": ["Our DFT code, r²SCAN single point, 2 runs (10 atoms): 8 s (45 k-points) and 16 s (160 k-points) on 4 vCPUs (AMD EPYC).", "Our DFT code, r²SCAN single point with band energies, 2 runs (10 atoms, 45 k-points): 8 s (bands at 3 k-points) and 15 s (bands at 42 k-points) on 4 vCPUs (AMD EPYC).", "Our DFT code, HSE06 single point (10 atoms, 45 k-points): 36 s on 16 vCPUs (AMD EPYC).", "Our DFT code, r²SCAN single point with band energies (10 atoms, 5×5×5 k-mesh, bands at 4 k-points): 12 s on 4 vCPUs (AMD EPYC).", "Our DFT code, r²SCAN DFPT Γ-point phonons, permittivity and Born charges with their ground state (10 atoms, 81 k-points, further k-points of its own for the field's response): 50 s on 16 vCPUs (AMD EPYC).", "pydefect, finite-size charge corrections, 17 runs: 2 to 4 s each on 4 vCPUs, summing to 47 s.", "Its runs, timed or not, include those on the perfect crystal, and any on an element, but not those behind its hull of competing phases."]}}